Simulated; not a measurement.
{"formula": "Gd3Mg2Au3In", "space_group": "Amm2", "property": "relaxed structure and formation energy", "method": {"name": "r²SCAN", "program": "our DFT code", "known_error": "On alloys and other crystals with few anions or none in our tests, it missed measured formation enthalpies by 0.05 eV per atom and volumes by 1.5% on average. Its competing phases and elements may have used any of our builds. Put on one zero, their energies agreed within 0.13 meV per atom in nine of ten, but about one magnetic run in fifty ended in another state."}, "notes": ["A learned potential took the relaxation's first steps, and DFT finished it. No distortion of lower symmetry was looked for, except any that an order of spins or orbitals brings, so the crystal may be unstable against one.", "The values with spin–orbit coupling rest on a further run, with no atom moved and the spins started along c. All the others leave it out. In our tests on six compounds, our DFT code and VASP differed by 0.01 eV per atom on average in the coupling's effect on the formation energy.", "The hull is built from a list of measured and predicted phases of these elements, in the same method. Most of those were relaxed by a learned potential and then loosely by DFT, which in a few left the potential's cell as it was.", "In our tests the cohesive energies of 22 transition metals missed by 0.4 eV per atom on average, and a compound carries its elements' errors in proportion.", "The states at the Fermi level are averaged over about 0.1 eV.", "A label such as Gd1 counts that element's sites, in the structure's order.", "Our list of phases has no other structure of this formula, so none was compared.", "r²SCAN can choose the wrong magnetic order in a metal."], "structure": {"cell": {"a": 4.097, "b": 13.161, "c": 7.716}, "sites": [["Gd", "2a", 0, 0, 0], ["Gd", "4d", 0, 0.2045, 0.3783], ["Mg", "4e", 0.5, 0.1228, 0.7072], ["Au", "2a", 0, 0, 0.5985], ["Au", "4e", 0.5, 0.17, 0.0806], ["In", "2b", 0.5, 0, 0.3356]], "relaxed_in": "r²SCAN", "before_relaxation": {"source": "a guess, made by putting other elements into another crystal's structure, and relaxing or resizing it with learned potentials", "space_group": "Amm2", "cell": {"a": 4.156, "b": 13.092, "c": 7.637}, "sites": [["Gd", "2a", 0, 0, 0], ["Gd", "4d", 0, 0.203, 0.3751], ["Mg", "4e", 0.5, 0.122, 0.7052], ["Au", "2a", 0, 0, 0.597], ["Au", "4e", 0.5, 0.1712, 0.0752], ["In", "2b", 0.5, 0, 0.3347]]}}, "values": {"formation_energy_eV_per_atom": -0.754, "energy_above_hull_meV_per_atom": 0, "cohesive_energy_eV_per_atom": 3.88, "band_gap_eV": 0.0, "states_at_fermi_level_per_eV_per_atom": 0.63, "unenhanced_sommerfeld_coefficient_mJ_per_K2_per_mol_of_atoms": 1.48, "density_g_per_cm3": 9.79, "volume_Å3_per_atom": 23.12, "magnetic_order": "antiferromagnetic", "kind_of_order_is_decided_in_this_method": true, "net_moment_μB_per_formula_unit": 0.0, "formation_energy_with_spin_orbit_eV_per_atom": -0.782, "band_gap_with_spin_orbit_eV": 0.0, "states_at_fermi_level_with_spin_orbit_per_eV_per_atom": 0.59, "dimensions_of_bonding": 3, "is_polar": true, "nearest_neighbours_Å": {"Mg–Au": 2.74, "Au–In": 2.88, "Gd–Au": 3.06}, "neighbours": {"Gd1": "5 Au at 3.10 Å, 2 In at 3.30 Å and 4 Mg at 3.45 Å", "Gd2": "5 Au (2 at 3.06, 2 at 3.11 and 1 at 3.18 Å), 4 Mg (2 at 3.33 and 2 at 3.43 Å) and 2 In at 3.40 Å", "Mg": "4 Au (2 at 2.74, 1 at 2.90 and 1 at 2.95 Å), 1 Mg at 3.23 Å, 1 In at 3.29 Å and 6 Gd (2 at 3.33, 2 at 3.43 and 2 at 3.45 Å)", "Au1": "4 Mg at 2.74 Å, 2 In at 2.88 Å and 3 Gd (1 at 3.10 and 2 at 3.18 Å)", "Au2": "2 Mg at 2.90 and 2.95 Å, 1 In at 2.98 Å and 6 Gd (2 at 3.06, 2 at 3.10 and 2 at 3.11 Å)", "In": "4 Au (2 at 2.88 and 2 at 2.98 Å), 2 Mg at 3.29 Å and 6 Gd (2 at 3.30 and 4 at 3.40 Å)"}, "shortest_distances_of_other_pairs_Å": {"Gd–Gd": 3.97}, "lowest_mixture_of_other_formulas": [{"formula": "GdMgAu", "space_group": "P-62m", "share_of_atoms": 0.667, "formation_energy_eV_per_atom": -0.691, "structure_is_from": "the Materials Project"}, {"formula": "GdAuIn", "space_group": "P-62m", "share_of_atoms": 0.333, "formation_energy_eV_per_atom": -0.821, "structure_is_from": "the Materials Project"}], "energy_above_that_mixture_meV_per_atom": -19}, "notes_on_the_results": {"notes": ["The formation energy is relative to ferromagnetic hcp Gd, hcp Mg, fcc Au and tetragonal In.", "The relaxed crystal is itself among the listed phases, one built by analogy with a form of Ce₃Mg₂Au₃In."]}, "run_times": {"relaxation_and_ground_state": ["The learned potential PET-OMat, first guess at the structure, which DFT may not use (9 atoms): 10 s on 4 vCPUs (AMD EPYC).", "Our DFT code, r²SCAN single point, 7 runs (9 atoms, spin-polarised): from 33 s (54 k-points) to 53 s (168 k-points, light settings) on 4 vCPUs (Intel Xeon), summing to 5.2 min.", "Our DFT code, r²SCAN single point, 10 runs (spin-polarised): from 23 s (18 atoms, 75 k-points, light settings) to 74 s (18 atoms, 84 k-points, light settings) on 16 vCPUs (Intel Xeon), summing to 6.2 min.", "Our DFT code, r²SCAN relaxation, 4 runs (spin-polarised): from 25 s (9 atoms, 180 k-points, 4 steps) to 2.4 min (18 atoms, 240 k-points, 5 steps) on 16 vCPUs (Intel Xeon), summing to 5.7 min.", "Our DFT code, r²SCAN single point with band energies (18 atoms, 240 k-points, bands at 102 k-points, spin-polarised): 2.2 min on 16 vCPUs (Intel Xeon).", "Our DFT code, r²SCAN single point with density of states (18 atoms, 48 k-points, 384-point k-mesh for the density of states, spin-polarised): 51 s on 16 vCPUs (Intel Xeon).", "Our DFT code, r²SCAN+SOC single point with density of states (18 atoms, 48 k-points, 384-point k-mesh for the density of states): 3.3 min on 16 vCPUs (Intel Xeon).", "Together these used 5.2 vCPU-hours."]}}